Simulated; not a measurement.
{"material": "amorphous La₀.₉Ca₀.₁O₁.₄₅ on GaN", "family": "amorphous insulators on GaN and silicon carbide", "design": {"channel": "GaN", "host": "La", "guest": "Ca", "share": 0.1, "nitrogen": 0}, "what": "one cell of amorphous La₀.₉Ca₀.₁O₁.₄₅", "formula": "Ca4La34O55", "method": "Quenched from the melt with the learned potential PET-MAD, which also gave the vibrations, and relaxed with its cell in r²SCAN (our DFT code). The gap with vibrations is from one snapshot, so its difference from the gap at rest is noisy. A gap is at Γ. It passes over one filled level for every 20 anions, and up to as many empty ones that are spread over fewer than ten atoms. The optical permittivity is from r²SCAN in VASP.", "check_against_measurements": {"summary": "Barriers for holes were compared with 18 photoemission values from three groups, mostly of simple oxides on GaN. A change of insulator within one group's values was 0.63 eV off, against 1.03 eV for predicting no change, but among the metal oxides alone it was hardly better than predicting no change. Barriers for electrons failed the same check (1.6 eV off, no better than no change), and oxynitrides, the interface's own dipole and the other properties are unchecked.", "properties": {"barrier for holes": {"bar": "missed, with an error in a change of 0.63 eV, where 0.5 was allowed and predicting no change gives 1.03", "least_change_taken_as_resolved": "0.65 eV"}}, "failed": {"barrier for electrons": "an error in a change of 1.63 eV, against a bar of 0.50 and 1.60 for predicting no change"}}, "known_limit": "Against 12 measured cases on GaN and SiC, ten of this method's conduction edges were within about 0.8 eV, as often high as low. MgO's was about 3 eV too low, and that of an oxide of Al and Ti 1.5 eV too high. So a change in the barrier for electrons between insulators was no better than predicting none.", "caveats": ["By our own rule, a cell is partly crystallised if its cations' strongest Bragg peak is over half a perfect crystal's. Glassy ones have 0.15 to 0.4 of it, and some lie between.", "The hybrid's gaps of these glasses can miss those of real films by about 2 eV either way. Silica's is 9.9 eV against a measured 8.9 (Afanas'ev and Stesmans, 2000), and MgO's barriers on GaN are 2.3 eV for holes and 0.1 for electrons, against a measured 1.2 and 2.8 (Supardan and colleagues, 2019)."], "quench_ps": 13.8, "partly_crystallised": false, "density_g_cm3": 5.63, "optical_permittivity_zz": 4.02, "gap_ev": {"r2scan": 3.311, "hse06": 4.29, "dielectric_dependent_pbe0": 5.016, "dielectric_dependent_pbe0_with_vibrations": 4.571}, "cations": {"Ca": {"anions_around": 5.25, "median_bond_angstrom": 2.334}, "La": {"anions_around": 6.029, "median_bond_angstrom": 2.45}}, "largest_force_left_ev_angstrom": 0.109, "structure_from_learned_potential": {"lattice_angstrom": [[11.902, 0.0, 0.0], [0.0, 11.902, 0.0], [0.0, 0.0, 11.902]], "sites_fractional": [["La", 0.4966, 0.58, 0.2697], ["La", 0.694, 0.2573, 0.9418], ["La", 0.4377, 0.6838, 0.9502], ["La", 0.7697, 0.3303, 0.2257], ["O", 0.581, 0.6782, 0.1203], ["La", 0.0071, 0.362, 0.4713], ["La", 0.8641, 0.503, 0.7413], ["La", 0.1826, 0.1203, 0.1699], ["O", 0.6093, 0.4222, 0.3161], ["Ca", 0.5519, 0.1145, 0.7338], ["O", 0.8674, 0.7115, 0.3591], ["O", 0.8172, 0.3654, 0.6017], ["La", 0.4635, 0.2794, 0.2617], ["La", 0.1309, 0.0777, 0.4849], ["O", 0.5325, 0.2924, 0.6771], ["O", 0.6513, 0.9518, 0.0428], ["O", 0.1133, 0.6825, 0.3121], ["La", 0.8644, 0.1855, 0.6986], ["O", 0.953, 0.1683, 0.5092], ["La", 0.2503, 0.786, 0.4423], ["La", 0.7175, 0.7862, 0.2363], ["O", 0.0563, 0.0462, 0.3025], ["Ca", 0.41, 0.6157, 0.5729], ["O", 0.7705, 0.6941, 0.8852], ["O", 0.2607, 0.027, 0.025], ["La", 0.3442, 0.2849, 0.6034], ["La", 0.0141, 0.911, 0.7124], ["O", 0.6028, 0.2587, 0.1265], ["La", 0.9533, 0.5673, 0.2382], ["La", 0.6503, 0.8162, 0.5604], ["O", 0.3383, 0.2191, 0.1267], ["Ca", 0.2247, 0.5197, 0.2904], ["O", 0.3493, 0.6186, 0.3913], ["La", 0.8228, 0.0349, 0.4467], ["O", 0.7844, 0.6479, 0.609], ["O", 0.2479, 0.6718, 0.9192], ["La", 0.372, 0.3539, 0.9928], ["La", 0.7099, 0.5653, 0.0111], ["O", 0.893, 0.3075, 0.8457], ["La", 0.4638, 0.0129, 0.4234], ["O", 0.4995, 0.4981, 0.9487], ["O", 0.8576, 0.4474, 0.3598], ["O", 0.0625, 0.1549, 0.0231], ["O", 0.2499, 0.7188, 0.626], ["O", 0.2037, 0.3215, 0.9014], ["O", 0.1862, 0.2645, 0.4865], ["O", 0.4179, 0.8774, 0.9223], ["O", 0.0684, 0.8768, 0.4992], ["O", 0.3349, 0.4681, 0.6811], ["O", 0.3714, 0.4501, 0.187], ["La", 0.1741, 0.5839, 0.7534], ["La", 0.2015, 0.1225, 0.8417], ["O", 0.0063, 0.5289, 0.8847], ["O", 0.5638, 0.4985, 0.5556], ["La", 0.0142, 0.8576, 0.2716], ["O", 0.7065, 0.4452, 0.8512], ["O", 0.0235, 0.52, 0.5957], ["O", 0.0118, 0.7183, 0.7436], ["La", 0.4522, 0.0451, 0.0308], ["O", 0.8988, 0.9079, 0.8788], ["O", 0.4755, 0.6796, 0.7574], ["O", 0.485, 0.0657, 0.236], ["La", 0.5396, 0.4766, 0.7493], ["O", 0.46, 0.2151, 0.4518], ["O", 0.8475, 0.6884, 0.1153], ["O", 0.2785, 0.9779, 0.3861], ["O", 0.1884, 0.9248, 0.8032], ["O", 0.705, 0.1239, 0.5851], ["O", 0.0497, 0.8675, 0.0785], ["O", 0.8338, 0.8919, 0.5887], ["O", 0.8132, 0.1808, 0.0873], ["O", 0.6538, 0.9344, 0.3885], ["La", 0.0136, 0.3548, 0.9776], ["La", 0.9558, 0.7212, 0.9434], ["O", 0.3453, 0.1003, 0.69], ["O", 0.8543, 0.4457, 0.0915], ["O", 0.0497, 0.1053, 0.7238], ["La", 0.6427, 0.2889, 0.5134], ["O", 0.4398, 0.8375, 0.5272], ["La", 0.6997, 0.8934, 0.8627], ["La", 0.9606, 0.7052, 0.5399], ["La", 0.3742, 0.8667, 0.7205], ["Ca", 0.2151, 0.8554, 0.9729], ["O", 0.6213, 0.6908, 0.3807], ["O", 0.7263, 0.1857, 0.3519], ["O", 0.0735, 0.4169, 0.2829], ["O", 0.7261, 0.1022, 0.835], ["La", 0.9203, 0.0258, 0.0364], ["O", 0.5754, 0.9209, 0.7137], ["O", 0.8427, 0.9471, 0.2246], ["La", 0.6776, 0.0665, 0.1994], ["La", 0.7222, 0.546, 0.4592], ["O", 0.4889, 0.1959, 0.9137]]}, "structure_after_r2scan": {"lattice_angstrom": [[11.761, 0.349, 0.018], [0.349, 12.092, -0.356], [0.018, -0.356, 11.973]], "sites_fractional": [["La", 0.4984, 0.567, 0.2745], ["La", 0.6707, 0.273, 0.9769], ["La", 0.4275, 0.6806, 0.963], ["La", 0.7881, 0.3098, 0.2432], ["O", 0.581, 0.6751, 0.1329], ["La", 0.0082, 0.3588, 0.5152], ["La", 0.8675, 0.5296, 0.7393], ["La", 0.1466, 0.1861, 0.146], ["O", 0.6213, 0.4125, 0.3268], ["Ca", 0.589, 0.1164, 0.7501], ["O", 0.8471, 0.662, 0.3613], ["O", 0.8093, 0.3795, 0.5864], ["La", 0.4626, 0.2654, 0.2779], ["La", 0.1483, 0.0797, 0.4674], ["O", 0.52, 0.2821, 0.6867], ["O", 0.6453, 0.9664, 0.0296], ["O", 0.0965, 0.6658, 0.3334], ["La", 0.8645, 0.2221, 0.715], ["O", 0.9706, 0.1561, 0.5365], ["La", 0.2482, 0.7737, 0.4444], ["La", 0.7205, 0.7678, 0.2624], ["O", 0.0716, 0.0712, 0.2806], ["Ca", 0.4203, 0.6058, 0.5724], ["O", 0.7663, 0.6729, 0.8818], ["O", 0.2403, 0.0625, 0.0032], ["La", 0.333, 0.3005, 0.5958], ["La", 0.0089, 0.9089, 0.6987], ["O", 0.6001, 0.2393, 0.1496], ["La", 0.9649, 0.5531, 0.226], ["La", 0.654, 0.8082, 0.5641], ["O", 0.3377, 0.2158, 0.1397], ["Ca", 0.2219, 0.4722, 0.3164], ["O", 0.3463, 0.5968, 0.3976], ["La", 0.8313, 0.0285, 0.4635], ["O", 0.7845, 0.6505, 0.6029], ["O", 0.2429, 0.6942, 0.9153], ["La", 0.3667, 0.3556, 0.0133], ["La", 0.7152, 0.5597, 0.0153], ["O", 0.9932, 0.3524, 0.754], ["La", 0.4624, 0.9962, 0.4183], ["O", 0.5073, 0.485, 0.9618], ["O", 0.9079, 0.4236, 0.3579], ["O", 0.0338, 0.1964, 0.9899], ["O", 0.2535, 0.7172, 0.6274], ["O", 0.2149, 0.3283, 0.9061], ["O", 0.1982, 0.3216, 0.4373], ["O", 0.4161, 0.871, 0.94], ["O", 0.0702, 0.8967, 0.4875], ["O", 0.3396, 0.4794, 0.6857], ["O", 0.3772, 0.436, 0.2053], ["La", 0.1708, 0.5952, 0.7495], ["La", 0.1728, 0.1409, 0.829], ["O", 0.0077, 0.5584, 0.8894], ["O", 0.5713, 0.4811, 0.5693], ["La", 0.0359, 0.8903, 0.2445], ["O", 0.734, 0.4201, 0.849], ["O", 0.0254, 0.5371, 0.5925], ["O", 0.0139, 0.7307, 0.7426], ["La", 0.4398, 0.0536, 0.0412], ["O", 0.8575, 0.8915, 0.8623], ["O", 0.4885, 0.6779, 0.7775], ["O", 0.4938, 0.0523, 0.2398], ["La", 0.5437, 0.4633, 0.759], ["O", 0.456, 0.1956, 0.461], ["O", 0.8556, 0.6784, 0.117], ["O", 0.2812, 0.9449, 0.3751], ["O", 0.1967, 0.9397, 0.7826], ["O", 0.7176, 0.1294, 0.6043], ["O", 0.0384, 0.8913, 0.0529], ["O", 0.8413, 0.8731, 0.5705], ["O", 0.8106, 0.1637, 0.105], ["O", 0.6517, 0.919, 0.4044], ["La", 0.0281, 0.3869, 0.9619], ["La", 0.95, 0.7391, 0.9446], ["O", 0.2424, 0.147, 0.6364], ["O", 0.8302, 0.429, 0.1], ["O", 0.9895, 0.0821, 0.7877], ["La", 0.6342, 0.2799, 0.5207], ["O", 0.4368, 0.8312, 0.5366], ["La", 0.6663, 0.8515, 0.8754], ["La", 0.9636, 0.7047, 0.5128], ["La", 0.3758, 0.8486, 0.7268], ["Ca", 0.2105, 0.8853, 0.9577], ["O", 0.6121, 0.6742, 0.3982], ["O", 0.7297, 0.1722, 0.3622], ["O", 0.1063, 0.4052, 0.1558], ["O", 0.7505, 0.1463, 0.8564], ["La", 0.903, 0.053, 0.9664], ["O", 0.5709, 0.927, 0.7252], ["O", 0.8497, 0.9239, 0.2689], ["La", 0.6909, 0.0487, 0.2016], ["La", 0.7353, 0.526, 0.4612], ["O", 0.4917, 0.1972, 0.9265]]}, "run_times": ["r²SCAN and HSE06 on the channel's crystal in our DFT code (4 atoms): 11 s on 16 vCPUs (Intel Xeon).", "melt, quench and vibrations of the glass with PET-MAD, 6 runs (93 atoms): 1,670 to 1,795 s each on 4 vCPUs (AMD EPYC).", "r²SCAN relaxation of the glass in our DFT code, 6 runs (93 atoms): 299 to 1,258 s each on 16 vCPUs (AMD EPYC, Intel Xeon).", "levels of the glass in our DFT code, once with HSE06 and twice with dielectric-dependent PBE0, 6 runs (93 atoms): 325 to 815 s each on 16 vCPUs (AMD EPYC, Intel Xeon).", "melt and quench of the insulator on the channel with PET-MAD, 10 runs (275 atoms): 1,062 to 3,047 s each on 16 vCPUs (AMD EPYC).", "r²SCAN relaxation of the stack in our DFT code, 10 runs (365 atoms): 482 to 2,438 s each on 16 vCPUs (AMD EPYC, Intel Xeon)."]}